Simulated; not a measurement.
{"formula": "CaO2", "space_group": "Pna2_1", "property": "Seebeck coefficient against doping and temperature", "of": {"carriers": "holes"}, "method": {"name": "Boltzmann equation at a constant relaxation time, on r²SCAN's bands with spin–orbit coupling", "program": "The DFT code and BoltzTraP2 26.3.1", "known_error": "In our only tests with gaps over 1 eV in r²SCAN, on three oxides and TiCoSb, whose gaps reach 2.2 eV, it fell short of all 14 measured coefficients, typically by a third."}, "notes": ["BoltzTraP2 interpolated the bands from 357 k-points that symmetry leaves distinct, and misses further points near the edges by about 3 meV.", "Each mass is that of one parabolic band with as many holes and the same conductivity or Seebeck coefficient.", "The values without an axis are for grains of all orientations side by side.", "While one sign of carrier conducts, the coefficient depends on how the relaxation time changes with energy, and not on its length. The second set of values has scattering in proportion to the density of states, which in doped crystals missed measurements by more, nearly always falling short, and sometimes had the wrong sign.", "Doping only moves the Fermi level in the static crystal's bands, which is crude at 10²¹ per cm³. Phonon drag and polarons are left out, and whether the crystal can be so doped or so heated isn't calculated.", "The remaining notes are on the crystal's structure and ground state.", "The gap in r²SCAN is typically 20 to 30% too narrow, by our tests."], "caution": "Some of these results are doubtful; see the notes after them.", "values": {"net_doping_per_cm3": [1e+18, 1e+19, 1e+20, 1e+21], "seebeck_coefficient_microvolt_per_K": {"300 K": [789, 591, 394, 204], "600 K": [863, 664, 466, 269], "900 K": [900, 701, 503, 305]}, "seebeck_coefficient_with_scattering_by_density_of_states_microvolt_per_K": {"300 K": [732, 534, 337, 154], "600 K": [824, 626, 428, 234], "900 K": [871, 673, 475, 278]}, "seebeck_coefficient_by_axis_microvolt_per_K": {"a": {"300 K": [764, 565, 368, 177], "600 K": [854, 656, 458, 264], "900 K": [902, 703, 505, 308]}, "b": {"300 K": [824, 626, 428, 232], "600 K": [884, 685, 487, 288], "900 K": [914, 715, 517, 318]}, "c": {"300 K": [781, 583, 386, 197], "600 K": [853, 655, 456, 259], "900 K": [890, 692, 494, 296]}}, "conductivity_over_relaxation_time_1e18_per_ohm_m_s": {"300 K": [0.0051, 0.051, 0.51, 4.8], "600 K": [0.0039, 0.039, 0.39, 3.8], "900 K": [0.0031, 0.031, 0.31, 3.1]}, "conductivity_over_relaxation_time_by_axis_1e18_per_ohm_m_s": {"a": {"300 K": [0.0024, 0.024, 0.23, 2.1], "600 K": [0.0016, 0.016, 0.15, 1.5], "900 K": [0.0012, 0.012, 0.12, 1.2]}, "b": {"300 K": [0.0039, 0.039, 0.39, 4.0], "600 K": [0.0037, 0.037, 0.37, 3.6], "900 K": [0.0032, 0.032, 0.32, 3.2]}, "c": {"300 K": [0.0092, 0.092, 0.91, 8.4], "600 K": [0.0065, 0.065, 0.65, 6.2], "900 K": [0.005, 0.05, 0.5, 4.8]}}, "fermi_level_below_the_valence_band_top_eV": {"300 K": [-0.18, -0.12, -0.06, 0.01], "600 K": [-0.41, -0.29, -0.17, -0.05], "900 K": [-0.66, -0.49, -0.31, -0.12]}, "conductivity_mass_in_electron_masses": {"300 K": [5.5, 5.5, 5.5, 5.8], "600 K": [7.2, 7.2, 7.2, 7.5], "900 K": [9.0, 9.0, 9.0, 9.2]}, "seebeck_mass_in_electron_masses": {"300 K": [9.9, 9.9, 9.9, 9.9], "600 K": [8.7, 8.7, 8.7, 8.6], "900 K": [7.7, 7.7, 7.7, 7.6]}, "highest_power_factor_over_relaxation_time_1e10_W_per_m_K2_s": {"300 K": 20, "600 K": 27, "900 K": 29}, "doping_at_that_power_factor_per_cm3": {"300 K": 1e+21, "600 K": 1e+21, "900 K": 1e+21}, "seebeck_coefficient_at_that_power_factor_microvolt_per_K": {"300 K": 204, "600 K": 269, "900 K": 305}, "gap_of_these_bands_eV": 4.21}, "structure": {"cell": {"a": 7.035, "b": 3.581, "c": 5.908}, "sites": [["Ca", "4a", 0.1264, 0.1534, 0], ["O", "4a", 0.081, 0.3492, 0.3933], ["O", "4a", 0.1653, 0.1592, 0.5946]], "relaxed_in": "r²SCAN", "starting_structure": "a calculated one from the Open Quantum Materials Database"}, "ground_state": {"method": "r²SCAN", "program": "dft", "energy_above_hull_meV_per_atom": 0, "magnetic_order": "none"}, "notes_on_the_results": {"notes": ["The holes are so heavy that they may hop rather than move in bands, which the calculation assumes.", "The bands have a gap of 4.21 eV, against a gap of 4.21 eV without spin–orbit coupling.", "Within 0.3 eV of their top, the valence bands have maxima at a point near k = (0.5, 0.42, 0.4) (2 valleys), at the zone-boundary point k = (0.5, 0.5, 0.5) (one valley, in one spin–orbit branch, 0.03 eV lower), at the zone-boundary point k = (0.5, 0.5, 0) (one valley, 0.04 eV lower), at a point near k = (0.5, 0.5, 0.2) (one valley, in one spin–orbit branch, 0.08 eV lower) and further off at other points. Here k is in the reciprocal axes of the conventional cell. Valleys with a barrier of under 15 meV between them count as one. Where the coupling parts the spins, a valley that is named for a point may lie beside it.", "The highest power factor is sought among the dopings of 10¹⁷ to 10²¹ per cm³ that give the coefficient the carriers' own sign, and leave the Fermi level within 0.5 eV of the gap. At 300, 600 and 900 K it is still rising at one of those limits."]}, "run_times": {"this_property": ["r²SCAN+SOC single point with band energies, 3 runs (12 atoms, 60 k-points): from 36 s (bands at 60 k-points) to 56 s (bands at 203 k-points) on 16 vCPUs (Intel Xeon), summing to 2.2 min.", "BoltzTraP2, band interpolation and Boltzmann transport (12 atoms, 24 bands, 357 irreducible k-points): 11 s on 4 vCPUs (AMD EPYC).", "BoltzTraP2, band interpolation and search for valleys (12 atoms, 24 bands, 357 irreducible k-points): 5 s on 4 vCPUs (AMD EPYC).", "Together these used 37 vCPU-minutes."]}}